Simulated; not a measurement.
{"formula": "Mo5Si3", "space_group": "I4/mcm", "property": "surface energy and work function", "of": {"face": "(1 0 0)", "termination": "Mo, with Si at 1.05 Å beneath it as cut"}, "method": {"name": "r²SCAN on a slab", "program": "dft", "known_error": "In our r²SCAN tests, work functions were 0.2 eV too low on average and up to 0.7 (37 faces of 16 crystals), and five elements' mean surface energies within 21% of measurement; compounds' are untested."}, "notes": ["The surface stress is rough: in our test on one face of a metal, it went from 0.8 to 1.9 N/m with the mesh and the thickness.", "The cut isn't flat, but goes round some atoms.", "The cut breaks 33.9 Mo–Mo (3.16 to 3.23 Å) and 33.9 Mo–Si (2.53 to 2.59 Å) bonds per nm², for the two new faces together.", "The slab is bare and stoichiometric. A learned potential (PET-OMat) chose its cut and starting positions, from which r²SCAN relaxed it. A reconstruction may have been missed, and no other thickness was tried."], "structure": {"cell": {"a": 9.644, "c": 4.891}, "sites": [["Mo", "4b", 0, 0.5, 0.25], ["Mo", "16k", 0.077, 0.224, 0], ["Si", "4a", 0, 0, 0.25], ["Si", "8h", 0.1672, 0.6672, 0]], "relaxed_in": "r²SCAN", "starting_structure": "a measured one from the Crystallography Open Database", "slab": {"atoms": 48, "thickness_A": 14.5, "surface_cell": {"a": 4.89, "b": 9.64, "gamma": 90.0}}}, "values": {"surface_energy_J_per_m2": 2.55, "work_function_eV": 4.08, "tensile_surface_stress_averaged_over_directions_N_per_m": 2.5, "outer_atoms_move_out_from_slab_middle_A": {"Mo": -0.37}}, "ground_state": {"method": "r²SCAN", "program": "dft", "energy_above_hull_meV_per_atom": 0, "magnetic_order": "none"}, "run_times": {"this_property": ["The learned potential PET-OMat, first guess at the structure, which DFT may not use (16 atoms): 8 s on 4 vCPUs (Intel Xeon).", "The learned potential PET-OMat, screening and relaxations of candidate slabs, 4 runs (at most 112 atoms): from 52 s (1 face) to 4.7 min (12 faces) on 16 vCPUs, summing to 7.6 min.", "r²SCAN relaxation in a fixed cell, 4 runs (cell with vacuum): from 3.1 min (48 atoms, 32 k-points, 5 steps) to 4.7 min (64 atoms, 20 k-points, 5 steps) on 16 vCPUs (AMD EPYC), summing to 16 min.", "r²SCAN single point, 8 runs: from 20 s (16 atoms, 960 k-points) to 5.9 min (48 atoms, 64 k-points, cell with vacuum) on 16 vCPUs, summing to 17 min.", "Together these used 11 vCPU-hours.", "These runs were for 4 cuts of its faces together."]}}